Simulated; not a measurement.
{"formula": "Cs3Np3ZrSe8", "space_group": "R-3m", "property": "magnetic ordering temperature, exchange couplings and magnons", "method": {"name": "r²SCAN+rVV10 fit to collinear orders' energies, with a classical Monte Carlo", "program": "The DFT code and UppASD 6.0.2", "known_error": "Our tests had too few crystals with such spins to give its error."}, "notes": ["These values belong to the calculated collinear order, which may well not be the real one, and another order would have others.", "The couplings are from the energies of collinear orders, with the relaxed crystal held. 11 runs were made, in cells of up to 30 atoms. The k-meshes have 18 to 50 points.", "The Curie–Weiss temperature is much rougher than an ordering temperature, and can have the wrong sign where couplings compete.", "With the same couplings, quantum spins S would have mean-field and Curie–Weiss temperatures (S + 1)/S times as large as these classical ones.", "The remaining notes are on the crystal's structure and ground state.", "A partly filled 5f shell has several states in r²SCAN, and a calculation can end in one that is up to 0.1 eV per atom above the lowest, with another gap and another ranking of the magnetic orders.", "The ground state's moments on neptunium are the spins alone, without the orbital moments that spin–orbit coupling brings. The real moments on neptunium, and their order, may be quite different, or they may vanish.", "r²SCAN puts the filled 5f levels of neptunium too high and the empty ones too low, so the real gap may be much wider than r²SCAN's.", "With spin–orbit coupling a gap in r²SCAN+rVV10 is usually too narrow, so it needn't be nearer the real one than the gap without.", "r²SCAN+rVV10 can choose the wrong magnetic order, or give one to a crystal that really has none."], "caution": "Some of these results are doubtful; see the notes after them.", "values": {"curie_temperature_K": null}, "structure": {"cell": {"a": 8.422, "c": 25.349}, "sites": [["Cs", "9d", 0.5, 0, 0.5], ["Np", "9e", 0.5, 0, 0], ["Zr", "3a", 0, 0, 0], ["Se", "6c", 0, 0, 0.2698], ["Se", "18h", 0.156, 0.844, 0.0604]], "relaxed_in": "r²SCAN+rVV10", "starting_structure": "a calculated one from the Alexandria database"}, "ground_state": {"method": "r²SCAN+rVV10", "program": "dft", "energy_above_hull_meV_per_atom": 3, "magnetic_order": "ferromagnetic", "kind_of_order_is_decided_in_this_method": false}, "notes_on_the_results": {"notes": ["The fit is too poor for any of the figures below to be given as a value. Such a misfit comes from couplings of more than two spins, from orbitals that are filled differently in different orders, or from longer couplings than could be fitted.", "They are fitted to E = −Σ J e·e over pairs of unit vectors, so a positive J favours parallel spins. There are 5 couplings, out to 8.8 Å, which take in those of longer bonds. Of the couplings, 4 are too small to tell from none, and taken as none. The fit misses the energies by 22 meV per spin, where those energies span 100 meV per spin. The spins are Np 4.0 μB, by the orders' net moments. Spin–orbit coupling is left out, and the functional describes the f moments of Np badly, so what follows may be far from the truth.", "The chief couplings in meV, each with the first atom's number of such neighbours: Np–Np +22.4 (4 at 4.21 Å).", "All of one atom's couplings add up to: Np +89.4 meV.", "In the model this order is stable against every small turn, so no spiral, canting or other order lies lower.", "In a classical Monte Carlo (UppASD) it orders at 134 K, against 346 K in mean field. In one direction its order has next to no stiffness, since its layers or chains are hardly coupled or since couplings cancel, and a lone layer or chain of such spins never quite orders. So the Monte Carlo's figure is only an estimate: the temperature at which the order spreads across the finite sample that was simulated, or across one of its layers. Whether and where the real crystal orders would depend on its anisotropy and on quantum fluctuations, which are left out. The Curie–Weiss temperature is +346 K for these classical spins.", "Magnons, by UppASD's linear spin-wave theory without anisotropy: their band is 67 meV wide, and some spins twist almost freely, at least in one direction, so no stiffness is given for the long waves.", "The remaining notes are on the crystal's structure and ground state.", "The magnetic order is undecided, since the lowest states are too close to rank with confidence.", "The gap depends on the order: in r²SCAN+rVV10 and on the same k-points, another state, with opposed spins and no net moment, has a gap that is 0.09 eV wider."]}, "run_times": {"this_property": ["r²SCAN+rVV10 single point, 11 runs (spin-polarised): from 6.5 min (15 atoms, 50 k-points) to 60 min (30 atoms, 18 k-points) on 16 vCPUs (Intel Xeon), summing to 4.3 h.", "UppASD, classical Heisenberg Monte Carlo temperature scan with the model's ground state and spin waves (3 spins and 6 couplings per cell, supercells of some thousands of spins): 30 s on 16 vCPUs (AMD EPYC).", "Together these used 68 vCPU-hours."]}}